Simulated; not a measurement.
{"formula": "CoSi", "space_group": "P2_13", "property": "dilute substitutional solute", "of": {"solute": "Ru"}, "method": {"name": "r²SCAN supercell, relaxed in a fixed cell and corrected for its strain", "program": "dft", "known_error": "In pure non-magnetic metals, plain r²SCAN missed 22 measured heats of solution by 0.13 eV on average and up to 0.5, 32 changes of volume by 0.6 Å³ and up to 3.8, with transition metals' the worst, and 18 bindings with a vacancy by 0.07 eV and up to 0.2, and all three heats at saturation were 0.3 to 0.7 eV too high; no compound was checked."}, "notes": ["One atom of Ru took the place of one of Co or Si in a supercell of 72 atoms that repeats every 9.8 Å, and the atoms were relaxed in the fixed cell. Each of two unlike sites was calculated.", "No site between the atoms was calculated. Each relaxation kept its starting symmetry, so a lower form with less would have been missed. Zero-point motion and the entropy of vibrations are left out."], "caution": "The crystal's structure or ground state is in some doubt; see the notes after the results.", "structure": {"cell": {"a": 4.383}, "sites": [["Co", "4a", 0.1043, 0.1043, 0.1043], ["Si", "4a", 0.4064, 0.4064, 0.4064]], "relaxed_in": "r²SCAN", "starting_structure": "a measured one from the Crystallography Open Database"}, "values": {"replaces": "Co", "heat_of_solution_from_its_element_eV": -0.59, "chemical_potential_of_the_replaced_atom_for_that_heat_from_its_element_eV": -0.71, "heat_of_solution_at_saturation_eV": 0.49, "change_of_volume_Å3_per_solute_atom": 5.8}, "ground_state": {"method": "r²SCAN", "program": "dft", "energy_above_hull_meV_per_atom": 0, "magnetic_order": "none"}, "notes_on_the_results": {"notes": ["Its heat of solution on Co is −0.59 eV, counted from hcp Ru (space group P6_3/mmc), so dissolving it gives off heat. That is for the growth of the host that favours the solute most, with a chemical potential, counted from the element at 0 K, of −0.71 eV for Co, in equilibrium with solid CoSi₂ from the Materials Project. It would be 2.02 eV on Si, in the growth that favours each. At saturation the heat on Co is 0.49 eV, with chemical potentials, counted from the elements at 0 K, of −0.36 eV for Ru and 0.00 eV for Co, in equilibrium with solid RuSi from the Materials Project. The higher that is, the less dissolves.", "Relaxing moves the nearest atoms: 7 Si by 0.05 Å outwards on average; 6 Co by 0.04 Å outwards on average. By the cell's stress and the host's bulk modulus, each atom of Ru would swell the crystal by 5.8 Å³, or 55% of a mean atom's volume. For the fixed cell's strain, 0.02 eV has been taken off its energy there. The Ru has next to no moment.", "The remaining notes are on the crystal's structure and ground state.", "Learned potentials relaxed some other structures of this formula and put them higher, and DFT didn't calculate them, so one may still be lower."]}, "run_times": {"this_property": ["Choice of a supercell: 2 s on 16 vCPUs (AMD EPYC).", "r²SCAN single point, 3 runs (8 atoms, 1,944 k-points): 4 s each on one H100 GPU, summing to 11 s.", "r²SCAN single point, 3 runs (72 atoms): from 3.5 min (3×3×3 k-mesh, spin-polarised) to 6.8 min (6×6×6 k-mesh) on 16 vCPUs (AMD EPYC), summing to 15 min.", "r²SCAN single point (72 atoms, 6×6×6 k-mesh, spin-polarised): 10 min on 32 vCPUs (AMD EPYC).", "r²SCAN relaxation in a fixed cell, 5 runs (72 atoms, 3×3×3 k-mesh): from 78 s (4 steps) to 5.1 min (spin-polarised, 6 steps) on 16 vCPUs (AMD EPYC), summing to 11 min.", "Together these used 12 vCPU-hours and 11 s of an H100.", "Its runs, timed or not, include those on the perfect crystal, but not any shared ones behind its elements' energies and its competing phases."]}}